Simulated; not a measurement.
{"formula": "TiV4Ru5", "space_group": "P4/mmm", "property": "optical response and colour of a metal", "method": {"name": "r²SCAN", "program": "dft", "known_error": "In our tests on 21 metals, its reflectance near 633 nm missed the measured one by 4 percentage points in the median, but by 19 to 28 in copper, TiN and AuAl₂, and in an earlier test by 38 in VN."}, "notes": ["The spectrum is that of independent particles, without local fields or spin–orbit coupling. The free electrons' damping isn't calculated, but taken as 0.1 eV. The transitions between bands are smeared by 0.1 eV, and their lifetimes, which would smooth peaks and dips, are left out.", "A reflectance is a flat surface's at normal incidence, and the colour is that of its mirror reflection in daylight. They and ε are means over polarisations. The film is free-standing and has that mean ε, and the sunlight is AM1.5G. The sphere is far smaller than the wavelength, and a value for a range is a mean over photon energy.", "These are the figures of the magnetic order that is given, and can change much with that order. The plasma energy and colour can be far off if the moments are false.", "The lowest plasmon is taken as the first energy at which ε₁ rises through zero with an ε₂ under 2, or under 5 if that zero is sharp. The strongest peak of energy loss can lie far higher. Over 8 eV ε₁ often grazes zero, so the plasmon can be many eV wide, and another zero could have counted. Its energy hasn't been tested against measurement.", "The remaining notes are on the crystal's structure and ground state.", "r²SCAN can give a metal moments that are too large, or that the real one lacks, and can choose the wrong order."], "caution": "The crystal's structure or ground state is in some doubt; see the notes after the results.", "structure": {"cell": {"a": 3.01, "c": 15.045}, "sites": [["Ti", "1a", 0, 0, 0], ["V", "2g", 0, 0, 0.2027], ["V", "2g", 0, 0, 0.4012], ["Ru", "1d", 0.5, 0.5, 0.5], ["Ru", "2h", 0.5, 0.5, 0.1023], ["Ru", "2h", 0.5, 0.5, 0.3018]], "relaxed_in": "r²SCAN", "starting_structure": "a calculated one from the Alexandria database"}, "values": {"unscreened_plasma_energy_of_free_electrons_eV": 4.68, "least_unscreened_plasma_energy_over_polarisations_eV": 3.94, "polarisation_of_plasmon_and_onset": "across c", "lowest_plasmon_eV": 10.9, "interband_onset_eV": null, "reflectance_percent": {"450 nm": 64, "550 nm": 58, "633 nm": 59, "650 nm": 58}, "permittivity_at_633_nm": {"ε1": 11, "ε2": 35}, "interband_ε2": {"0.5 eV": 98, "0.75 eV": 46, "1 eV": 29, "1.25 eV": 26, "1.5 eV": 29, "2 eV": 34, "3 eV": 34, "5 eV": 13}, "colour_CIELAB": {"L*": 81, "a*": 2, "b*": -5, "C*": 5}, "sunlight_absorbed_by_an_opaque_piece_percent": 38, "daylight_through_a_10_nm_film_percent": 12, "width_of_hyperbolic_range_eV": 0.0, "absorption_of_a_small_sphere_in_water_um2_per_um3": {"400 to 700 nm": 6.8, "700 to 1350 nm": 4.2}, "mean_interband_ε2_from_800_to_2500_nm": 39}, "ground_state": {"method": "r²SCAN", "program": "dft", "energy_above_hull_meV_per_atom": 27, "magnetic_order": "ferromagnetic", "kind_of_order_is_decided_in_this_method": false}, "notes_on_the_results": {"notes": ["The free electrons' plasma energy is 4.68 eV (5.0 across c and 3.9 along c). The plasmon is given for light polarised across c, where the crystal conducts best. That polarisation's ε₁ first rises through zero at 1.20 eV, but with an ε₂ of 27 that is too damped to count as a plasmon. The lowest zero that is sharp, or has little loss, is the plasmon at 10.90 eV.", "Up to 8 eV, the mean ε₂ of the transitions between bands has a local peak of 41 at 2.6 eV. For light polarised across c, the ε₂ of the transitions between bands is already over 1 at 0.3 eV, the lowest energy that is looked at, so no onset is given. A clear window, in which it stays under 1 just above the plasmon, is looked for only where the plasmon lies under 5 eV.", "The absorption of a small sphere of it in water has no strong, clear peak between 0.5 and 5 eV, but rises to 33 μm² per μm³ by 5 eV. The sphere's plasmon needs ε₁ near −3.5 and a small ε₂.", "From 1.15 eV to 1.20 eV, ε₁ is negative for one polarisation and positive for another. But to count as hyperbolic it has to be larger in size than ε₂ in both, and no such range is 0.05 eV wide. Within that stretch it comes nearest at 1.17 eV, where ε is −2.0 + 28i across c and 1.6 + 27i along c.", "The remaining notes are on the crystal's structure and ground state.", "The magnetic order is undecided, since the lowest states are too close to rank with confidence."]}, "run_times": {"this_property": ["r²SCAN single point with independent-particle optics (10 atoms, 676 k-points, 338-point k-mesh for the optics, 171 bands, k·p interpolation between the k-points, spin-polarised): 76 s on 16 vCPUs (AMD EPYC)."]}}